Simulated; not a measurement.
{"formula": "PtCu4Ga", "space_group": "P-3m1", "property": "relaxed structure and formation energy", "method": {"name": "r²SCAN", "program": "dft", "known_error": "On alloys and other crystals with few anions or none in our tests, it missed measured formation enthalpies by 0.05 eV per atom and volumes by 1.5% on average. Its competing phases and elements may have used any of our builds. Put on one zero, their energies agreed within 0.13 meV per atom in nine of ten, but about one magnetic run in fifty ended in another state."}, "notes": ["A learned potential took the relaxation's first steps, and DFT finished it. No distortion of lower symmetry was looked for, except any that an order of spins or orbitals brings, so the crystal may be unstable against one.", "The values with spin–orbit coupling rest on a further run, with no atom moved. All the others leave it out.", "The hull is built from a list of measured and predicted phases of these elements, in the same method. Most of those were relaxed by a learned potential and then loosely by DFT, which in a few left the potential's cell as it was.", "In our tests the cohesive energies of 22 transition metals missed by 0.4 eV per atom on average, and a compound carries its elements' errors in proportion.", "The states at the Fermi level are averaged over about 0.1 eV.", "A label such as Cu1 counts that element's sites, in the structure's order.", "The formation energy is relative to fcc Pt, fcc Cu and α-Ga.", "Our list of phases has no other structure of this formula, so none was compared."], "caution": "Some of these results are doubtful; see the notes after them.", "structure": {"cell": {"a": 4.163, "c": 5.057}, "sites": [["Pt", "1a", 0, 0, 0], ["Cu", "2d", "1/3", "2/3", 0.1996], ["Cu", "2d", "1/3", "2/3", 0.6969], ["Ga", "1b", 0, 0, 0.5]], "relaxed_in": "r²SCAN", "before_relaxation": {"source": "a calculated one from the Alexandria database", "space_group": "P-3m1", "cell": {"a": 4.202, "c": 5.146}, "sites": [["Pt", "1a", 0, 0, 0], ["Cu", "2d", "1/3", "2/3", 0.2024], ["Cu", "2d", "1/3", "2/3", 0.7016], ["Ga", "1b", 0, 0, 0.5]]}}, "values": {"formation_energy_eV_per_atom": -0.168, "energy_above_hull_meV_per_atom": 68, "cohesive_energy_eV_per_atom": 4.18, "band_gap_eV": 0.0, "states_at_fermi_level_per_eV_per_atom": 0.32, "unenhanced_sommerfeld_coefficient_mJ_per_K2_per_mol_of_atoms": 0.75, "density_g_per_cm3": 11.36, "volume_Å3_per_atom": 12.65, "magnetic_order": "none", "formation_energy_with_spin_orbit_eV_per_atom": -0.159, "band_gap_with_spin_orbit_eV": 0.0, "states_at_fermi_level_with_spin_orbit_per_eV_per_atom": 0.33, "dimensions_of_bonding": 3, "is_polar": false, "nearest_neighbours_Å": {"Cu–Cu": 2.46, "Pt–Ga": 2.53}, "neighbours": {"Pt": "2 Ga at 2.53 Å and 12 Cu (6 at 2.61 and 6 at 2.85 Å)", "Cu1": "5 Cu (3 at 2.46, 1 at 2.51 and 1 at 2.54 Å), 3 Pt at 2.61 Å and 3 Ga at 2.84 Å", "Cu2": "5 Cu (3 at 2.46, 1 at 2.51 and 1 at 2.54 Å), 3 Ga at 2.60 Å and 3 Pt at 2.85 Å", "Ga": "2 Pt at 2.53 Å and 12 Cu (6 at 2.60 and 6 at 2.84 Å)"}, "lowest_mixture_of_other_formulas": [{"formula": "Cu", "share_of_atoms": 0.667}, {"formula": "PtGa", "space_group": "P6_3/mmc", "share_of_atoms": 0.333, "formation_energy_eV_per_atom": -0.708, "structure_is_from": "Alexandria"}], "energy_above_that_mixture_meV_per_atom": 68}, "notes_on_the_results": {"notes": ["In a separate calculation of its elastic constants at 0 K, a strain lowered the structure's energy, so it came out mechanically unstable. These values are for it undistorted.", "No lower state came from starting with parallel or opposed spins."]}, "run_times": {"relaxation_and_ground_state": ["The learned potential PET-MAD, first guess at the structure, which DFT may not use (6 atoms): 11 s on 4 vCPUs (Intel Xeon).", "r²SCAN single point, 9 runs: from 7 s (6 atoms, 144 k-points, spin-polarised) to 23 s (12 atoms, 243 k-points, spin-polarised, light settings) on 4 vCPUs, summing to 1.7 min.", "r²SCAN single point, 2 runs (12 atoms, 288 k-points, spin-polarised, light settings): 13 to 14 s each on 16 vCPUs.", "r²SCAN relaxation (6 atoms, 486 k-points, 7 steps): 13 s on 4 vCPUs (AMD EPYC).", "r²SCAN relaxation (6 atoms, 1,152 k-points, 5 steps): 9 s on 16 vCPUs (AMD EPYC).", "r²SCAN single point with band energies (6 atoms, 800 k-points, bands at 330 k-points): 21 s on 4 vCPUs (Intel Xeon).", "r²SCAN single point with density of states (6 atoms, 288 k-points, 2,304-point k-mesh for the density of states): 16 s on 4 vCPUs (AMD EPYC).", "r²SCAN+SOC single point with density of states (6 atoms, 288 k-points, 2,304-point k-mesh for the density of states): 19 s on 16 vCPUs (AMD EPYC).", "Together these used 26 vCPU-minutes."]}}